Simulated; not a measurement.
{"formula": "Mg2PdO4", "space_group": "Imma", "property": "lattice thermal conductivity", "of": {"temperature_K": 300}, "method": {"name": "the phonons' Boltzmann equation with three-phonon, four-phonon and isotope scattering, and wave-like tunnelling between branches, on forces from r²SCAN", "program": "The DFT code, phono3py 4.13 and FourPhonon 1.3, with our own scripts for the force constants", "known_error": "In our test of r²SCAN near 300 K on 44 crystals that are bonded in three dimensions, it lay typically 13% above single crystals' measured values and 50% above polycrystals', and one in ten was off by a factor of 2."}, "notes": ["The conductivity is a mean over directions, for the perfect lattice as it is at 0 K, whether or not that survives to this temperature.", "The force constants were fitted to the forces in 100 randomly displaced supercells, with Born charges found by perturbation theory with r²SCAN.", "The strongest bonds set the cubic forces' share, which says little of a loosely held atom.", "The carriers' medians are weighted by the heat that each mode carries, and that of the free path needn't be the product of the other two. These medians follow whichever modes still carry the heat, so more scattering can raise them.", "Branches are counted from the lowest at each wavevector.", "The phonons' mesh has 630 wavevectors, and a listed mode's share of the heat is that of all its equivalent wavevectors together. The modes nearest Γ also stand for the longer waves that the mesh misses, so their shares, and those of the lowest frequencies, depend on the mesh.", "Tunnelling between branches is in the conductivity, and is left out of the shares of the heat and of the medians.", "The grains' walls are taken to scatter every phonon. The values by axis within one grain include tunnelling.", "The crystal is taken as perfectly ordered, and any mixing of its elements on one kind of site, as in a solid solution, would usually lower the conductivity, and greatly if their masses differ widely.", "An element's sites are numbered in the order in which the structure lists them.", "Wavevectors q are in the reciprocal axes of the conventional cell."], "caution": "The crystal's structure or ground state is in some doubt; see the notes after the results.", "values": {"conductivity_W_per_m_K": 39, "conductivity_by_axis_W_per_m_K": {"a": 32, "b": 54, "c": 31}, "isotopically_pure_conductivity_W_per_m_K": 41, "conductivity_in_100_nm_grains_W_per_m_K": 17, "conductivity_by_axis_within_one_100_nm_grain_W_per_m_K": {"a": 14, "b": 24, "c": 12}, "frequency_below_which_heat_is_carried_in_100_nm_grains_cm-1": {"50%": 128, "90%": 294}, "percent_of_heat_by_the_lowest_three_branches_in_100_nm_grains": 63, "lattice_thermal_diffusivity_mm2_per_s": 14, "isochoric_heat_capacity_MJ_per_m3_K": 2.75, "heat_carriers": {"median_free_path_nm": 140, "median_speed_km_per_s": 4.0, "median_lifetime_ps": 32, "percent_of_heat_capacity_that_carries_half_the_heat": 1.0}, "frequency_below_which_heat_is_carried_cm-1": {"50%": 83, "90%": 200}, "percent_of_heat_by_frequency_cm-1": {"0 to 50": 24, "50 to 100": 36, "100 to 150": 21, "150 to 200": 10, "200 to 250": 4, "250 to 300": 2, "over 300": 4}, "percent_of_heat_by_branch": {"1": 22, "2": 39, "3": 21, "4": 2, "5": 5, "6": 3, "7 to 42": 8}, "modes_that_carry_the_most_heat": [{"branch": 2, "at": "q = (0, 1/7, 0)", "equivalent_wavevectors": 2, "frequency_cm-1": 34, "speed_km_per_s": 4.3, "lifetime_ps": 380, "percent_of_heat": 3.1}, {"branch": 2, "at": "q = (0, 0, 1/5)", "equivalent_wavevectors": 2, "frequency_cm-1": 33, "speed_km_per_s": 4.1, "lifetime_ps": 400, "percent_of_heat": 3.1}, {"branch": 3, "at": "q = (0, 1/7, 0)", "equivalent_wavevectors": 2, "frequency_cm-1": 62, "speed_km_per_s": 7.8, "lifetime_ps": 100, "percent_of_heat": 2.9}, {"branch": 2, "at": "q = (1/9, 1/7, 1/5)", "equivalent_wavevectors": 8, "frequency_cm-1": 54, "speed_km_per_s": 4.3, "lifetime_ps": 110, "percent_of_heat": 2.6}, {"branch": 2, "at": "q = (1/9, 1/7, 0)", "equivalent_wavevectors": 4, "frequency_cm-1": 43, "speed_km_per_s": 4.6, "lifetime_ps": 150, "percent_of_heat": 2.2}, {"branch": 1, "at": "q = (1/9, 1/7, 0)", "equivalent_wavevectors": 4, "frequency_cm-1": 42, "speed_km_per_s": 4.1, "lifetime_ps": 180, "percent_of_heat": 2.1}, {"branch": 3, "at": "q = (1/9, 0, 0)", "equivalent_wavevectors": 2, "frequency_cm-1": 44, "speed_km_per_s": 6.9, "lifetime_ps": 130, "percent_of_heat": 2.0}, {"branch": 3, "at": "q = (1/9, 1/7, 0)", "equivalent_wavevectors": 4, "frequency_cm-1": 70, "speed_km_per_s": 7.1, "lifetime_ps": 51, "percent_of_heat": 1.8}], "heat_capacity_weighted_anharmonic_linewidth_percent_of_frequency": 0.61, "cubic_forces_at_classical_thermal_displacements_percent_of_harmonic": 15, "four_phonon_percent_of_heat_carrying_phonons_scattering": 3, "tunnelling_percent_of_conductivity": 1}, "structure": {"cell": {"a": 5.928, "b": 6.043, "c": 8.519}, "sites": [["Mg", "4c", 0.25, 0.25, 0.25], ["Mg", "4e", 0, 0.25, 0.6425], ["Pd", "4a", 0, 0, 0], ["O", "8h", 0, 0.0194, 0.2355], ["O", "8i", 0.2265, 0.25, 0.0029]], "relaxed_in": "r²SCAN", "starting_structure": "a calculated one, made by putting other elements into a structure from the Materials Project or the Crystallography Open Database and relaxing it with the learned potential PET-OMat"}, "ground_state": {"method": "r²SCAN", "program": "dft", "energy_above_hull_meV_per_atom": 17, "magnetic_order": "none"}, "notes_on_the_results": {"notes": ["The conductivity would be 3% higher without four-phonon scattering, and unchanged in the relaxation-time approximation.", "Our own correction for the longest sound waves, which phono3py's mesh samples poorly, gives 14% of the conductivity.", "By the fitted force constants, the lowest optical mode at Γ is 175 cm⁻¹, moving the atoms mostly along c, with 71% of its kinetic energy on Pd and 23% on O (23% on O1); and the lowest mode of the waves that double the cell, at q = (1/2, 0, 1/2), is 91 cm⁻¹, with 60% of its kinetic energy on Pd, 28% on O (14% on O2 and 14% on O1) and 12% on Mg. A mode can be low because its atoms are heavy, so these shares needn't show which atom is held most loosely.", "A separate calculation of its harmonic spectrum, by frozen waves, found no imaginary mode at its own wavevectors.", "The remaining notes are on the crystal's structure and ground state.", "The crystal lies 17 meV per atom above another structure of this formula, one built by analogy with a form of Ni₂PdO₄, in space group Cmmm.", "In our tests on compounds of Rh, Ir, Pd, Pt or Au with oxygen or a halogen, so narrow a gap in r²SCAN was typically 45 to 65% narrower than HSE06's, which may itself be too wide."]}, "run_times": {"this_property": ["Drawing of randomly displaced supercells: 3 s on 4 vCPUs (AMD EPYC).", "r²SCAN single point, 88 runs: from 7 s (56 atoms, 2×2×2 k-mesh) to 38 s (70 atoms, 3×3×3 k-mesh) on 16 vCPUs (AMD EPYC), summing to 17 min.", "r²SCAN single point, 16 runs (42 atoms, 12 k-points): 18 to 23 s each on 4 vCPUs (AMD EPYC), summing to 5.3 min.", "r²SCAN DFPT permittivity and Born charges with their ground state (14 atoms, 144 k-points, further k-points of its own for the field's response): 80 s on 4 vCPUs (Intel Xeon Platinum 8488C).", "phono3py and FourPhonon, phonon Boltzmann transport with three-phonon scattering and randomly sampled four-phonon processes, after a fit of force constants to given forces (14 atoms, 630 three-phonon q-points): 4.7 min on 16 vCPUs (AMD EPYC).", "Together these used 6.1 vCPU-hours."]}}